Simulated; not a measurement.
{"formula": "Bi2SiO5", "space_group": "C2/c", "property": "spin–orbit splittings at the band edges", "method": {"name": "r²SCAN with spin–orbit coupling", "program": "dft", "known_error": "In our tests on 11 semiconductors with no atom heavier than tellurium, r²SCAN's split-off energies were typically 5% under the measured ones (in Carrier and Wei, arXiv:cond-mat/0403409), while its gaps are usually too narrow, and its spin splittings have had only one test against measurement (Sakano et al., arXiv:1205.3005)."}, "notes": ["The bands, and so the gap, were made self-consistent with spin–orbit coupling, with no atom moved.", "The crystal has an inversion, which with time reversal keeps every level twofold, so no band's spins are split.", "Coordinates of k are in the reciprocal axes of the conventional cell.", "The remaining notes are on the crystal's structure and ground state.", "With spin–orbit coupling a gap in r²SCAN is usually too narrow, so it needn't be nearer the real one than the gap without."], "caution": "The crystal's structure or ground state is in some doubt; see the notes after the results.", "values": {"r²SCAN_gap_without_the_coupling_eV": 3.47, "r²SCAN_gap_with_the_coupling_eV": 2.99, "valence_top_at": "near k = (0, 0.28, 0)", "conduction_bottom_at": "near k = (0.5, 0.5, −0.5)", "valence_spin_splitting_meV": 0, "valence_spin_splitting_coefficient_α_eV_Å": 0, "conduction_spin_splitting_meV": 0, "conduction_spin_splitting_coefficient_α_eV_Å": 0}, "structure": {"cell": {"a": 14.447, "b": 6.884, "c": 11.095, "beta": 121.52}, "sites": [["Bi", "8f", 0.0471, 0.2461, 0.4877], ["Bi", "8f", 0.1474, 0.109, 0.8406], ["Si", "8f", 0.1802, 0.4176, 0.3211], ["O", "8f", 0.0208, 0.0788, 0.9004], ["O", "8f", 0.0987, 0.5223, 0.1707], ["O", "8f", 0.1269, 0.2117, 0.3286], ["O", "8f", 0.1932, 0.4461, 0.9505], ["O", "8f", 0.1998, 0.1151, 0.6569]], "relaxed_in": "r²SCAN", "starting_structure": "a calculated one from the Alexandria database"}, "ground_state": {"method": "r²SCAN", "program": "dft", "energy_above_hull_meV_per_atom": 49, "magnetic_order": "none"}, "notes_on_the_results": {"notes": ["Without the coupling, neither edge is a threefold level that lies clear of the other bands, so no split-off energy is given.", "The remaining notes are on the crystal's structure and ground state.", "The crystal's relaxation moved far from the starting structure.", "Another structure of this formula, one from the Materials Project in space group Cmc2_1, lies 38 meV per atom below the crystal.", "Without spin–orbit coupling, a wide gap in r²SCAN of an oxide of Bi is typically within about 10% of the measured edge of absorption."]}, "run_times": {"this_property": ["r²SCAN+SOC single point with band energies (32 atoms, 24 k-points, with a search for the band edges over many further k-points): 34 s on 16 vCPUs (AMD EPYC)."]}}